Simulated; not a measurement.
{"formula": "AmI2·2H2O", "space_group": "C2/c", "property": "effective masses", "method": {"name": "r²SCAN without spin–orbit coupling or phonons, as the bare bands' conductivity masses, averaged over each edge's carriers at 300 K", "program": "The DFT code and BoltzTraP2 26.3.1"}, "notes": ["A carrier's mass is the harmonic mean over directions.", "The distance to the next band is the least at one k-point, among the states within 0.1 eV of the edge.", "A density-of-states mass is that of one band with both spins which would hold as many carriers.", "The moments are held in their order, which a real crystal may have lost at 300 K. Another order, even of nearly the same energy, can halve or double a heavy mass.", "Values are capped at 50 mₑ. A heavier mass is only rough, and the interpolation's noise can make it far too light.", "In reality an actinide's 5f bands are much changed by spin–orbit coupling and by correlation, which are left out, so the figures for any edge that is made of them are only a rough guide.", "Coordinates of k are in the reciprocal axes of the conventional cell.", "The remaining notes are on the crystal's structure and ground state.", "Nearly all the compounds of Am from which the hull is built are copies of like elements' compounds, so a missing competing phase is likelier than usual.", "A partly filled 5f shell has several states in r²SCAN, and a calculation can end in one that is up to 0.1 eV per atom above the lowest, with another gap and another ranking of the magnetic orders. In our tests against measurement, r²SCAN bound trivalent americium too weakly, by about 0.8 eV for each Am atom, and tetravalent by 0.4. So it can make americium divalent where it really isn't.", "The ground state's moments on americium are the spins alone, without the orbital moments that spin–orbit coupling brings. In trivalent americium, the usual kind, the orbital moment cancels the spin, so americium may really have no moment.", "r²SCAN puts the filled 5f levels of americium too high and the empty ones too low, so the real gap may be much wider than r²SCAN's, as it was by 1.5 to 2 eV in our tests of three dioxides.", "With spin–orbit coupling a gap in r²SCAN is usually too narrow, so it needn't be nearer the real one than the gap without.", "r²SCAN can choose the wrong magnetic order, or give one to a crystal that really has none."], "caution": "Some of these results are doubtful; see the notes after them.", "values": {"electron_mass_mₑ": 0.28, "electron_masses_by_direction_mₑ": {"at 5° from the normal to the ab plane": 0.31, "across that direction": 0.27}, "electron_density_of_states_mass_mₑ": 0.17, "effective_density_of_conduction_states_at_300_K_per_cm3": 1.8e+18, "conduction_bottom_at": "Γ", "distance_to_the_next_conduction_band_of_its_spin_eV": 0.68, "distance_to_the_conduction_bottom_of_the_other_spin_eV": 0.4, "hole_mass_mₑ": "over 50", "hole_masses_by_direction_mₑ": {"at 4° from c": "over 50", "at 4° from the normal to the bc plane": "over 50", "along b": "over 50"}, "hole_density_of_states_mass_mₑ": 22, "effective_density_of_valence_states_at_300_K_per_cm3": 2.6e+21, "valence_top_at": "zone-boundary point k = (1, 0, 0)", "distance_to_the_next_valence_band_of_its_spin_eV": 0.0, "distance_to_the_valence_top_of_the_other_spin_eV": 2.51}, "structure": {"cell": {"a": 10.215, "b": 7.478, "c": 8.452, "beta": 98.85}, "sites": [["Am", "4e", 0, 0.0981, 0.25], ["O", "8f", 0.0155, 0.1957, 0.9444], ["H", "8f", 0.0641, 0.2647, 0.5939], ["H", "8f", 0.0877, 0.2793, 0.9341], ["I", "8f", 0.2009, 0.4578, 0.3159]], "relaxed_in": "r²SCAN", "starting_structure": "a guess, made by putting other elements into another crystal's structure, with its cell estimated from like compounds, by learned potentials and a fit to DFT's volumes"}, "ground_state": {"method": "r²SCAN", "program": "dft", "energy_above_hull_meV_per_atom": 17, "magnetic_order": "ferromagnetic", "kind_of_order_is_decided_in_this_method": false}, "notes_on_the_results": {"notes": ["Spin–orbit coupling, which is left out, takes much of r²SCAN's gap, so the real masses may be far from these, and even several times lighter.", "Holes, whose edge lies at the zone-boundary point k = (1, 0, 0): 68 mₑ at 4° from c, 98 at 4° from the normal to the bc plane and 140 along b, with a harmonic mean of 93. Their density-of-states mass, that of one band with both spins which would hold as many carriers as all their valleys do, is 22.2 mₑ. At the edge's own wavevector, the next band of its spin lies 0.02 eV lower. Among the states within 0.1 eV of the edge, that vertical distance falls to zero. The other spin's edge lies about 2.51 eV lower.", "HSE06 puts the valence top near k = (0.67, 0, 0.33), so the holes' masses may differ from these.", "The gap of these bands, 1.22 eV, is well under HSE06's, 2.46, so a light band's mass is probably too light.", "The remaining notes are on the crystal's structure and ground state.", "The magnetic order is undecided, since the lowest states are too close to rank with confidence.", "The gap depends on the order: in r²SCAN and on the same k-points, another state, with opposed spins and no net moment, has a gap that is 0.21 eV wider."], "on_the_method": {"known_error": "We have no test on magnets or on bands as narrow as its holes', whose masses depend strongly on the functional, and whose real carriers often hop as small polarons."}}, "run_times": {"this_property": ["r²SCAN single point with band energies, 6 runs (18 atoms, 128 k-points, spin-polarised): from 49 s (bands at 87 k-points) to 2.8 min (bands at 320 k-points) on 16 vCPUs (Intel Xeon), summing to 9.6 min.", "BoltzTraP2, band interpolation and Boltzmann transport (18 atoms, 16 bands, 259 irreducible k-points): 24 s on 4 vCPUs (AMD EPYC).", "Together these used 2.6 vCPU-hours."]}}